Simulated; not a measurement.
{"formula": "Ba8As3NI4", "space_group": "R-3m", "property": "Bader charges", "method": {"name": "r²SCAN+rVV10, with Bader's analysis of the density", "program": "our DFT code", "known_error": "In our tests on over 100 crystals, our DFT code's and VASP's mean charges of an element differed by 0.01 e in the median, and by about 0.3 e at most, in perchlorates, where our DFT code's match a calculation with all the electrons."}, "notes": ["A Bader charge is not an oxidation state: in a salt it's usually smaller, and in an alloy it also counts how the atoms share the space.", "Our own script averages the atoms' charges, and gives any maximum of the density on a bond between two like atoms of a non-metal or metalloid to those atoms.", "The values leave out spin–orbit coupling.", "The remaining notes are on the crystal's structure and ground state.", "The gap in r²SCAN+rVV10 is typically 20 to 30% too narrow, by our tests."], "structure": {"cell": {"a": 9.305, "c": 24.858}, "sites": [["Ba", "6c", 0, 0, 0.2358], ["Ba", "18h", 0.1533, 0.8467, 0.5641], ["As", "9d", 0.5, 0, 0.5], ["N", "3b", 0, 0, 0.5], ["I", "3a", 0, 0, 0], ["I", "9e", 0.5, 0, 0]], "relaxed_in": "r²SCAN+rVV10", "starting_structure": "a calculated one from the Alexandria database"}, "values": {"mean_charges_e": {"Ba": 1.34, "As": -1.84, "N": -1.91, "I": -0.82}, "mean_basin_volumes_Å3": {"Ba": 30.1, "As": 45.8, "N": 26.9, "I": 54.0}}, "ground_state": {"method": "r²SCAN+rVV10", "program": "our DFT code", "energy_above_hull_meV_per_atom": 41, "magnetic_order": "none"}, "run_times": {"this_property": ["Our DFT code, r²SCAN+rVV10 single point with Bader charges (16 atoms, 4×4×4 k-mesh): 45 s on 4 vCPUs (AMD EPYC)."]}}